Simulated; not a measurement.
{"formula": "LaPS4", "space_group": "I4_1/acd", "property": "band gap", "method": {"name": "HSE06, without phonons or spin–orbit coupling, but for the values that name the coupling", "program": "dft", "known_error": "In our tests on 150 semiconductors to which it gave 1 to 4 eV, HSE06 missed the measured gap by 0.3 eV on average, and was up to about 1 eV too narrow in ionic ones."}, "notes": ["HSE06's band edges were sought on its k-mesh, at points where the ground state's bands lie at or near their edges, and where its own levels pointed to a narrower gap. So a place that symmetry doesn't fix is usually taken from those bands, and is only rough.", "Coordinates of k are in the reciprocal axes of the conventional cell."], "caution": "The crystal's structure or ground state is in some doubt; see the notes after the results.", "structure": {"origin_choice": 2, "cell": {"a": 11.003, "c": 19.516}, "sites": [["La", "8a", 0, 0.25, 0.375], ["La", "8b", 0, 0.25, 0.125], ["P", "16e", 0.0363, 0, 0.25], ["S", "32g", 0.0703, 0.0017, 0.8356], ["S", "32g", 0.095, 0.112, 0.0018]], "relaxed_in": "r²SCAN+rVV10", "starting_structure": "a calculated one from the Materials Project"}, "values": {"band_gap_eV": 3.54, "gap_type": "indirect, but nearly direct", "valence_top_at": "Γ", "conduction_bottom_at": "near k = (0.22, 0, 1)", "least_direct_gap_eV": 3.56, "least_direct_gap_at": "near k = (0.22, 0, 1)", "band_gap_with_spin_orbit_eV": 3.53}, "ground_state": {"method": "r²SCAN+rVV10", "program": "dft", "energy_above_hull_meV_per_atom": 0, "band_gap_eV": 2.85, "magnetic_order": "none"}, "notes_on_the_results": {"notes": ["The gap with spin–orbit coupling is HSE06's, less the 0.01 eV that the coupling takes from the gap in r²SCAN on this structure.", "The remaining notes are on the crystal's structure and ground state.", "Learned potentials relaxed some other structures of this formula and put them higher, and DFT didn't calculate them, so one may still be lower."]}, "run_times": {"this_property": ["HSE06 single point with band energies (48 atoms, 9 k-points, bands at 6 k-points): 70 s on 32 vCPUs (AMD EPYC).", "r²SCAN single point (48 atoms, 2×2×2 k-mesh): 24 s on 4 vCPUs (AMD EPYC).", "r²SCAN single point (48 atoms, 32 k-points): 17 s on 16 vCPUs (AMD EPYC).", "r²SCAN single point with band energies, 3 runs (48 atoms, 2×2×2 k-mesh): from 15 s (bands at 11 k-points) to 32 s (bands at 32 k-points) on 16 vCPUs (AMD EPYC), summing to 66 s.", "r²SCAN+SOC single point with band energies (48 atoms, 2×2×2 k-mesh, with a search for the band edges over many further k-points): 72 s on 16 vCPUs (AMD EPYC).", "Together these used 80 vCPU-minutes.", "Of these, the runs added for a study of the band edges with spin–orbit coupling (methods run: r²SCAN, r²SCAN+SOC) used 43 vCPU-minutes.", "A calculation may also rest on runs that weren't added for it."]}}